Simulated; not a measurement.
{"material": "amorphous Ni₅₅Ta₂₀Si₁₅Al₁₀", "family": "amorphous metals", "design": {"base": "Ni", "second": "Ta", "second_percent": 20, "third": "Al", "third_percent": 10, "fourth": "Si", "fourth_percent": 15}, "nominal_atomic_percent": {"Al": 10.0, "Ni": 55.0, "Si": 15.0, "Ta": 20.0}, "method": "One cell of this glass, which learned potentials quenched from the melt and DFT then relaxed. One cell's values scatter about the glass's. So fast a quench leaves more disorder than a real glass has, and the composition may really crystallise or unmix. VASP then calculated the cells in r²SCAN at one k-point, without spin. A cell counts as relaxed if no force is over 0.15 eV/Å. For the moduli, our DFT code relaxed the atoms of this cell further, to a tolerance of 0.01 eV/Å, in r²SCAN at one k-point, at VASP's volume and with spin treated as in VASP. No atom moved by more than 0.02 Å. Our DFT code then relaxed the atoms again under each of six strains, at ±1%. A cell gives no moduli if an atom then moves by over 0.15 Å. One k-point is coarse for a metal, so a finer mesh could move the moduli either way. The moduli are Voigt's averages, an upper bound. Neighbours are counted within the mean of their solid-angle shells, and their means are over the atoms. The mean bond length is over all those pairs. The check against measurements used each kind of bond's median instead, and not this mean. The formation energy is from the elements' crystals and molecules, whose runs had their own cutoff and k-meshes, with no correction.", "check_against_measurements": {"summary": "Against measurements on amorphous metals, this method's mean error, and its root-mean-square error in a change, were: density 3% high and 9% (31 cases); Young's modulus 9% low and 17% (58 cases, and 2 with no value). Over amorphous materials of all sorts, they were 1% high and 2% for 50 bond lengths, and 1% high and 13% for 53 coordination numbers. No formation energy or thermal conductivity was compared. Magnetisations were compared almost only for alloys rich in Fe, Co and Ni. The spins start parallel, so a dilute alloy can keep a moment here and really be no ferromagnet, as Co₄₅Y₅₅ did, with 0.12 T. Moduli for which DFT relaxed the atoms under strain, as here, weren't compared with measurements. In those that were, a learned potential proposed how the atoms shift, which relaxes them less fully, and so gives stiffer values. So this record's method is probably further below measured moduli, on average, than that comparison shows.", "properties": {"density": {"bar": "missed, with an error in a change of 9%, against a bar of 5.5% and 80% for predicting no change", "least_change_taken_as_resolved": "10%"}, "Young's modulus": {"bar": "unchecked", "least_change_taken_as_resolved": "22%"}}}, "atoms_in_the_cell": {"Al": 10, "Ni": 55, "Si": 15, "Ta": 20}, "density_g_per_cm3": 9.922, "youngs_modulus_gpa": 157.998, "mean_coordination": 11.94, "mean_bond_length_angstrom": 2.631, "formation_energy_ev_per_atom": -0.356, "bulk_modulus_gpa": 202.446, "shear_modulus_gpa": 57.667, "failures": [], "structure_from_the_learned_potential": {"cubic_cell_side_angstrom": 10.794, "positions_angstrom": {"Al": [[0.979, 5.628, 6.166], [7.116, 5.236, 1.509], [3.479, 4.927, 3.263], [5.702, 10.192, 1.39], [4.967, 5.886, 8.043], [4.363, 1.063, 5.768], [7.168, 10.511, 5.622], [3.156, 7.849, 5.717], [6.103, 1.379, 3.513], [3.257, 4.33, 9.441]], "Ni": [[5.725, 3.802, 2.751], [7.471, 10.127, 3.032], [3.808, 0.24, 2.78], [8.546, 1.34, 3.873], [8.054, 3.017, 1.958], [9.723, 2.134, 0.408], [0.356, 0.922, 8.009], [1.046, 8.121, 6.629], [3.761, 7.314, 3.452], [4.997, 2.59, 9.784], [10.165, 7.263, 5.028], [9.281, 2.176, 8.62], [3.971, 5.53, 5.726], [6.491, 7.917, 2.209], [1.633, 6.48, 4.119], [1.812, 1.632, 6.303], [2.395, 9.095, 10.209], [6.383, 0.558, 10.202], [8.51, 8.208, 9.396], [7.516, 8.254, 4.5], [2.535, 10.243, 5.247], [2.479, 2.118, 8.762], [8.57, 7.077, 0.94], [5.808, 5.049, 10.017], [10.649, 6.796, 2.435], [3.345, 2.708, 2.315], [2.701, 4.779, 0.837], [3.189, 3.269, 5.022], [8.987, 10.639, 7.331], [7.934, 9.387, 0.719], [2.612, 6.18, 7.755], [4.803, 6.116, 1.481], [6.411, 4.975, 6.329], [1.33, 2.911, 0.747], [3.623, 6.693, 10.088], [7.066, 1.373, 8.014], [9.403, 9.833, 4.714], [1.54, 0.981, 2.099], [4.662, 9.636, 9.993], [0.021, 9.293, 8.608], [0.342, 0.745, 4.353], [1.192, 4.591, 2.615], [7.394, 6.408, 8.035], [4.109, 8.527, 1.395], [6.771, 2.149, 5.726], [4.606, 9.684, 6.624], [0.433, 3.431, 7.452], [5.641, 1.879, 1.292], [9.564, 4.659, 6.229], [8.413, 6.296, 3.267], [0.944, 5.398, 9.8], [9.473, 4.54, 8.841], [0.707, 3.449, 4.984], [8.463, 8.403, 6.802], [4.674, 0.731, 8.309]], "Si": [[10.292, 5.153, 3.988], [1.453, 7.511, 9.102], [0.34, 3.095, 9.618], [2.047, 9.704, 1.502], [7.849, 3.565, 7.409], [5.301, 3.693, 4.871], [8.154, 6.324, 5.652], [4.706, 3.866, 0.793], [2.563, 3.866, 7.042], [4.067, 8.203, 8.399], [2.369, 1.513, 4.058], [0.258, 10.198, 6.262], [8.088, 5.758, 10.024], [7.773, 0.922, 1.272], [9.097, 8.43, 2.782]], "Ta": [[7.437, 3.009, 10.235], [0.835, 0.478, 10.403], [2.102, 7.025, 1.436], [5.037, 3.147, 7.464], [2.492, 10.35, 7.901], [9.611, 1.906, 6.052], [5.95, 6.173, 3.964], [3.533, 0.916, 0.167], [10.057, 10.696, 2.074], [5.967, 7.683, 6.324], [6.146, 7.61, 10.507], [10.004, 6.798, 7.974], [10.58, 8.484, 0.337], [0.992, 8.905, 3.741], [6.602, 9.654, 8.343], [5.048, 9.308, 4.04], [10.031, 4.854, 0.826], [8.985, 10.794, 9.818], [7.932, 3.9, 4.278], [10.473, 2.674, 2.814]]}}, "structure_relaxed_by_dft": {"cubic_cell_side_angstrom": 10.805, "positions_angstrom": {"Al": [[0.981, 5.663, 6.194], [7.113, 5.248, 1.476], [3.473, 4.931, 3.268], [5.691, 10.213, 1.384], [4.925, 5.912, 8.006], [4.388, 1.083, 5.704], [7.244, 10.483, 5.612], [3.118, 7.91, 5.714], [6.129, 1.389, 3.519], [3.302, 4.349, 9.425]], "Ni": [[5.745, 3.818, 2.777], [7.462, 10.128, 3.045], [3.875, 0.338, 2.821], [8.566, 1.321, 3.889], [8.053, 3.049, 1.959], [9.707, 2.174, 0.402], [0.394, 0.929, 8.053], [0.976, 8.118, 6.661], [3.806, 7.344, 3.442], [4.939, 2.593, 9.828], [10.153, 7.232, 5.03], [9.286, 2.128, 8.64], [3.959, 5.584, 5.7], [6.446, 7.927, 2.245], [1.65, 6.472, 4.116], [1.828, 1.655, 6.319], [2.353, 9.095, 10.228], [6.384, 0.549, 10.207], [8.54, 8.251, 9.458], [7.584, 8.238, 4.489], [2.512, 10.285, 5.256], [2.485, 2.11, 8.77], [8.591, 7.043, 0.907], [5.765, 5.064, 10.012], [10.663, 6.788, 2.402], [3.298, 2.744, 2.279], [2.691, 4.772, 0.791], [3.255, 3.283, 5.072], [9.043, 10.607, 7.385], [7.911, 9.364, 0.754], [2.614, 6.268, 7.756], [4.791, 6.099, 1.459], [6.439, 5.037, 6.401], [1.306, 2.889, 0.765], [3.576, 6.689, 10.08], [7.113, 1.293, 8.0], [9.478, 9.813, 4.716], [1.541, 0.96, 2.134], [4.655, 9.635, 9.976], [0.047, 9.324, 8.672], [0.363, 0.747, 4.369], [1.191, 4.612, 2.565], [7.185, 6.737, 8.142], [4.112, 8.537, 1.348], [6.777, 2.063, 5.728], [4.623, 9.742, 6.616], [0.478, 3.485, 7.475], [5.634, 1.865, 1.306], [9.587, 4.646, 6.202], [8.43, 6.245, 3.252], [0.952, 5.296, 9.671], [9.468, 4.46, 8.871], [0.746, 3.48, 4.979], [8.51, 8.411, 6.794], [4.704, 0.74, 8.328]], "Si": [[10.329, 5.152, 3.957], [1.378, 7.489, 9.138], [0.371, 3.011, 9.61], [2.052, 9.705, 1.527], [7.855, 3.487, 7.369], [5.364, 3.711, 4.924], [8.15, 6.343, 5.694], [4.719, 3.871, 0.823], [2.606, 3.945, 7.051], [4.035, 8.213, 8.377], [2.365, 1.599, 4.067], [0.307, 10.239, 6.276], [8.053, 5.737, 9.964], [7.796, 0.933, 1.306], [9.098, 8.411, 2.754]], "Ta": [[7.393, 2.975, 10.221], [0.812, 0.458, 10.451], [2.124, 7.008, 1.442], [5.097, 3.145, 7.5], [2.514, 10.38, 7.928], [9.663, 1.9, 6.07], [5.97, 6.144, 3.973], [3.501, 0.879, 0.157], [10.071, 10.69, 2.112], [5.936, 7.729, 6.24], [6.113, 7.617, 10.53], [9.944, 6.733, 8.012], [10.588, 8.527, 0.398], [1.004, 8.905, 3.744], [6.616, 9.601, 8.329], [5.066, 9.371, 4.03], [10.088, 4.852, 0.739], [8.952, 10.798, 9.878], [7.972, 3.867, 4.345], [10.489, 2.678, 2.816]]}}, "run_times": ["melt and quench on the learned potential PET-MAD-S 1.6, 6 runs (100 atoms): 5,220 to 6,069 s each on 4 vCPUs (AMD EPYC, Intel Xeon).", "tight r²SCAN relaxation in our DFT code, 6 runs (100 atoms): 26 to 65 s each on 16 vCPUs (AMD EPYC).", "r²SCAN relaxations in our DFT code at a strain of each sign, 19 runs (100 atoms): 53 to 264 s each on 16 vCPUs (AMD EPYC, Intel Xeon)."]}